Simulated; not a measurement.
{"formula": "Sr3Co(CN)3", "space_group": "P6_3/m", "property": "point defect", "of": {"defect": "C vacancy"}, "method": {"name": "DD-RSH-CAM supercell at one k-point, with the atoms held where r²SCAN left them after a search in PBEsol, and corrected for its size", "program": "VASP 6.6.1, with our DFT code for the band gap and the permittivities, and pydefect 0.10.1 for the correction"}, "notes": ["Charges from +2 to −2 were calculated, in a supercell of 60 atoms whose images lie 10.2 Å apart. There, at one mean-value k-point, away from Γ, VASP relaxed ten defect structures with PBEsol, and then, with r²SCAN, the best at each charge that the defect held. A relaxation stops, often at its first step in the second functional, once it is predicted to gain under 4 meV more in the first or 8 meV in the second, and that gain is counted. One that runs out of steps may have up to 50 meV left. The size correction (after Kumagai and Oba) uses a static permittivity of 10.2 to 12.8 by axis.", "The remaining notes are on the crystal's structure and ground state.", "The gap in r²SCAN is typically 20 to 30% too narrow, by our tests."], "caution": "Some of these results are doubtful; see the notes after them.", "structure": {"cell": {"a": 8.68, "c": 5.389}, "sites": [["Sr", "6h", 0.372, 0.0655, 0.25], ["Co", "2c", "1/3", "2/3", 0.25], ["C", "6h", 0.1492, 0.6957, 0.25], ["N", "6h", 0.0236, 0.7248, 0.25]], "relaxed_in": "r²SCAN", "starting_structure": "a calculated one from the Materials Project"}, "values": {"host_band_gap_eV": 2.04, "stable_charges": null, "transition_levels": [{"charges": "+1/-1", "above_valence_band_eV": null, "below_conduction_band_eV": null}]}, "ground_state": {"method": "r²SCAN", "program": "our DFT code", "energy_above_hull_meV_per_atom": 0, "magnetic_order": "none"}, "notes_on_the_results": {"notes": ["VASP then ran DD-RSH-CAM on five of the defect's structures and on the perfect cell, with the atoms held. Those are the states that were stable in r²SCAN or might become so, and the hybrid hasn't tested any other charge. The valence-band top is the perfect cell's highest level, moved by r²SCAN's step from its k-point to the true top, and the gap of 2.0 eV is DD-RSH-CAM's by our DFT code. DD-RSH-CAM's share of exact exchange falls from 100% at short range to 18% at long range, which is the inverse of the crystal's electronic permittivity, and is half way between at 0.4 Å. Where a band edge is made of d levels whose shell isn't full, DD-RSH-CAM's gap can be far too wide: by 1 to 3 eV in the monoxides from MnO to NiO (Liu et al., 2020, J. Phys.: Condens. Matter 32, 015502). In our tests it is 0.7 eV too wide in TiO₂, whose shell is empty, and in LiCoO₂, whose cobalt has no moment, it is 6.5 eV where HSE06 gives 4.2.", "As the Fermi level rises through the gap, the defect's charge seems to go from +1 to −1. (+1/−1) isn't settled: at a charge of 0, a further hole may well be held like the one before it, but this method can't show by how much. Whatever that state's energy, the charges +1 and −1 cross 1.05 eV above the valence-band top and 1.00 eV below the conduction-band bottom, so the acceptor level is at least that deep. The charge of +1 may not be stable at all, since the state at a charge of 0 may lie lower.", "Counting from the valence-band top, the study from r²SCAN's energies, in HSE06's gap of 1.7 eV, has (+1/0) at 0.48 eV; (0/−1) at 0.84 eV; (−1/−2) at 1.52 eV. That puts (+1/0) 1.21 eV, (0/−1) 0.85 eV and (−1/−2) 0.17 eV below HSE06's conduction-band bottom.", "At a charge of −1, with one unpaired electron and 69% of the atoms' spin on six Co, its nearest N (at first 1.24 Å away) moves about 0.7 Å inwards. At a charge of +1, with one unpaired electron and 71% of the atoms' spin on six Co, its nearest N (at first 1.24 Å away) moves about 0.9 Å inwards.", "At a charge of +1, DD-RSH-CAM leaves a force of 2.8 eV/Å, net of any in the perfect cell, on an atom, so that state might gain up to some tenths of an eV by relaxing.", "At a charge of +1 and −1 the host's own atoms have taken moments in the hybrid, which the runs without spin lack. That can make it far too stable, so these levels and energies can't be trusted.", "These further numbers aren't settled. By DD-RSH-CAM's own states, at +2, +1, 0, −1 and −2, (0/−1) lies 3.89 eV inside the valence band. A level so far inside a band says little of the defect, since one of its two states is then far from the lowest at its charge.", "In r²SCAN another spin lay about as low at a charge of 0. The hybrid wasn't run with that spin, so such a charge may be more stable than it seems here."], "on_the_method": {"known_error": "This sort of defect wasn't checked systematically, but donors' levels deeper than 0.1 eV were 0.4 eV from measured ones on average, and anion vacancies' 0.2 eV."}}, "run_times": {"this_property": ["Our DFT code, r²SCAN DFPT permittivity and Born charges with their ground state (20 atoms, 45 k-points, further k-points of its own for the field's response): 19 s on 16 vCPUs (AMD EPYC).", "Our DFT code, RPA@r²SCAN dielectric matrix at one q-point with its ground state (20 atoms, 2 k-points, 1,467 empty bands, 150 eV screening cutoff): 36 s on 16 vCPUs (AMD EPYC).", "Our DFT code, DD-RSH-CAM single point (20 atoms, 45 k-points): 88 s on 16 vCPUs (AMD EPYC).", "Our DFT code, DD-RSH-CAM's screened stand-in single point with band energies (20 atoms, 45 k-points, bands at 1 k-point): 2.0 min on 16 vCPUs (AMD EPYC).", "Our DFT code, r²SCAN single point (20 atoms, 45 k-points): 8 s on 4 vCPUs (Intel Xeon 6975P-C).", "Our DFT code, HSE06 single point with band energies (20 atoms, 45 k-points, bands at 1 k-point): 74 s on 16 vCPUs (AMD EPYC).", "Our DFT code, r²SCAN single point with band energies (20 atoms, 96 k-points, bands at 4 k-points): 18 s on 4 vCPUs (AMD EPYC).", "Our DFT code, r²SCAN DFPT Γ-point phonons, permittivity and Born charges with their ground state (20 atoms, 45 k-points, further k-points of its own for the field's response): 50 s on 16 vCPUs (AMD EPYC).", "pydefect, finite-size charge corrections, 16 runs: 1 to 3 s each on 4 vCPUs (AMD EPYC), summing to 34 s.", "Its runs, timed or not, include those on the perfect crystal, and the semilocal search for the defect's structures."]}}